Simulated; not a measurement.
{"formula": "HgU2I6", "space_group": "P-31m", "property": "magnetic ground state among collinear orders", "method": {"name": "r²SCAN+rVV10", "program": "dft", "known_error": "On compounds of Ce, Yb and the actinides in our tests, it told rightly whether a magnet has a net moment or is an antiferromagnet in 29 of 41, and gave moments to 30 of 43 that have no magnetic order. Its competing phases and elements may have used any of our builds. Put on one zero, their energies agreed within 0.13 meV per atom in nine of ten, but about one magnetic run in fifty ended in another state."}, "notes": ["The moments are spins alone, and a site's is that within a sphere whose radius is about 0.4 of its atom's shortest bond.", "The values with spin–orbit coupling rest on a further run, with no atom moved and the spins started along c. All the others leave it out. A small change in an actinide's spin doesn't show that the coupling matters little.", "A partly filled 5f shell has several states in r²SCAN, and a calculation can end in one that is up to 0.1 eV per atom above the lowest, with another gap and another ranking of the magnetic orders.", "The moments on uranium are the spins alone, without the orbital moment, which opposes the spin and is usually as large or larger. The real moments on uranium, and their order, may be quite different, or they may vanish.", "r²SCAN puts the filled 5f levels of uranium too high and the empty ones too low, so the real gap may be much wider than r²SCAN's, as it was by 1.5 to 2 eV in our tests of three dioxides.", "With spin–orbit coupling a gap in r²SCAN+rVV10 is usually too narrow, so it needn't be nearer the real one than the gap without."], "caution": "Some of these results are doubtful; see the notes after them.", "structure": {"cell": {"a": 8.011, "c": 7.713}, "sites": [["Hg", "1a", 0, 0, 0], ["U", "2d", "1/3", "2/3", 0.5], ["I", "6k", 0.3804, 0, 0.2547]], "relaxed_in": "r²SCAN+rVV10", "starting_structure": "a calculated one from the Alexandria database"}, "values": {"magnetic_order": "ferromagnetic", "kind_of_order_is_decided_in_this_method": false, "net_moment_μB_per_formula_unit": 6.0, "magnetisation_T": 0.16, "site_moments_μB": {"U": 2.84}, "with_spin_orbit": {"sizes_of_spin_moments_μB": {"U": 2.69}, "net_spin_moment_μB_per_formula_unit": 5.79}, "without_it_on_the_same_k_points": {"sizes_of_spin_moments_μB": {"U": 2.84}, "net_spin_moment_μB_per_formula_unit": 6.0}, "list_of_orders": [{"order": "spins opposed in 1/3 of the U–U pairs at 4.63 Å and all at 7.71 Å", "energy_meV_per_magnetic_atom": -43}, {"order": "parallel spins", "energy_meV_per_magnetic_atom": 0}, {"order": "spins opposed in 1/3 of the U–U pairs at 4.63 Å and none at 7.71 Å", "energy_meV_per_magnetic_atom": 0.6}, {"order": "spins opposed in 2/3 of the U–U pairs at 4.63 Å and none at 7.71 Å", "energy_meV_per_magnetic_atom": 1.4}, {"order": "spins opposed in all of the U–U pairs at 4.63 Å and all at 7.71 Å", "energy_meV_per_magnetic_atom": 1.8}]}, "ground_state": {"method": "r²SCAN+rVV10", "program": "dft", "energy_above_hull_meV_per_atom": 139}, "notes_on_the_results": {"notes": ["By their coarse meshes of k-points, the list's energies can be several meV off.", "The crystal's relaxation moved far from the starting structure.", "The crystal's strongest bonds, judged by their lengths, formed layers before its relaxation, and now form a three-dimensional network.", "The magnetic order is undecided, since the states that were compared may fill their orbitals differently. The values are for the one that ends lowest.", "This is the lowest state found from 14 collinear starts. The list's distances and energies, per U, are from rougher runs with fewer k-points, on the structure relaxed from parallel spins. With the two compared states relaxed and with the full k-points, the best other state lies 3.7 meV per U higher. The list leaves out further states, from +1.5 up.", "The rougher runs and the final ones disagree by far more than their k-points explain, so they probably reached different fillings of the orbitals. So the differences from parallel spins in the list aren't couplings of the spins, and the order is in doubt."]}}